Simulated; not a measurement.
{"formula": "Ba2IrPtZn6", "space_group": "Fm-3m", "property": "surface energy and work function", "of": {"face": "(1 1 0)", "termination": "half a plane of Zn, with Ba2IrPtZn2 at 1.71 Å beneath it as cut"}, "method": {"name": "r²SCAN on a slab", "program": "dft", "known_error": "In our r²SCAN tests, work functions were 0.2 eV too low on average and up to 0.7 (37 faces of 16 crystals), and five elements' mean surface energies within 21% of measurement; compounds' are untested."}, "notes": ["The surface stress is rough: in our test on one face of a metal, it went from 0.8 to 1.9 N/m with the mesh and the thickness.", "The cut leaves half of one plane on each side, and a face that ends in a whole plane can have very different values.", "The cut breaks 17.8 Ba–Zn (3.45 Å) and 5.9 Pt–Zn (2.45 Å) bonds per nm², for the two new faces together.", "The slab is bare and stoichiometric. A learned potential (PET-OMat) chose its cut and starting positions, from which r²SCAN relaxed it, with its middle held. A reconstruction may have been missed, and no other thickness was tried.", "The values leave out spin–orbit coupling."], "structure": {"cell": {"a": 9.758}, "sites": [["Ba", "8c", 0.25, 0.25, 0.25], ["Ir", "4a", 0, 0, 0], ["Pt", "4b", 0.5, 0.5, 0.5], ["Zn", "24e", 0.2486, 0, 0]], "relaxed_in": "r²SCAN", "starting_structure": "a calculated one from the Alexandria database", "slab": {"atoms": 30, "thickness_A": 10.3, "surface_cell": {"a": 6.9, "b": 9.76, "gamma": 90.0}}}, "values": {"surface_energy_J_per_m2": 0.99, "work_function_eV": 3.37, "tensile_surface_stress_averaged_over_directions_N_per_m": 0.4, "outer_atoms_move_out_from_slab_middle_A": {"Zn": -0.39}}, "ground_state": {"method": "r²SCAN", "program": "dft", "energy_above_hull_meV_per_atom": 0, "magnetic_order": "none"}, "notes_on_the_results": {"notes": ["Another cut of this face gives 1.05 J/m², as the mean of its two sides."]}, "run_times": {"this_property": ["The learned potential PET-OMat, first guess at the structure, which DFT may not use (10 atoms): 7 s on 4 vCPUs (AMD EPYC).", "The learned potential PET-OMat, screening and relaxations of candidate slabs, 3 runs (at most 112 atoms): from 86 s (1 face) to 3.5 min (8 faces) on 16 vCPUs (Intel Xeon), summing to 6.7 min.", "r²SCAN relaxation in a fixed cell, 6 runs (cell with vacuum): from 41 s (30 atoms, 24 k-points, 4 steps) to 2.2 min (60 atoms, 24 k-points, 5 steps) on 16 vCPUs (Intel Xeon), summing to 6.2 min.", "r²SCAN single point, 7 runs: from 19 s (30 atoms, 48 k-points, cell with vacuum) to 2.0 min (60 atoms, 40 k-points, cell with vacuum) on 16 vCPUs, summing to 8.7 min.", "r²SCAN single point, 3 runs (10 atoms): from 75 s (768 k-points) to 2.5 min (912 k-points) on 4 vCPUs (Intel Xeon), summing to 5.2 min.", "Together these used 6.1 vCPU-hours.", "These runs were for 6 cuts of its faces together."]}}